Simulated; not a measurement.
{"formula": "SnV4Te8", "space_group": "F-43m", "property": "orbital make-up of the electronic states", "method": {"name": "r²SCAN+rVV10, with Löwdin's projections of the states", "program": "our DFT code", "known_error": "In our tests on 61 crystals, our DFT code and VASP agreed within 0.05 eV on a centre and 1 point on a share nine times in ten, but another choice of orbitals often changes a share by 10 to 60% of itself, and typically moves a centre by 0.1 eV, or by 0.3 for an early metal's d and 0.7 for a metal's p."}, "notes": ["Our DFT code projects the states on free atoms' orbitals, made orthogonal by Löwdin's method, and our own script averages over energy, so counts and shares are approximate.", "A shell's centre is the mean energy of the middle 80% of its filled states, over all its element's atoms, and its marks are the means around their 10% and 90% points. Its count includes its share of the bonds, so a formally empty shell has one too.", "Energies are from the Fermi level, and states are counted down to −17 eV. A shell may have gaps between its marks, so its centre is a mean and needn't be a level. Weight in a distant band can pull a mark far out, and the centre too.", "Densities of states are of both spins, and are converged to about 5%, except beside narrow peaks and in dips. Those at the Fermi level are averaged over about 0.1 eV, so beside a steep edge they take in its tail.", "The rest of the states lies in shells that aren't named, such as most elements' outer s, or in no orbital, as between the atoms. Most metals' empty p shells aren't projected on, so their neighbours' counts and shares take in part of that weight.", "These states are calculated without spin–orbit coupling, which would split Sn 5p and Te 5p.", "The remaining notes are on the crystal's structure and ground state.", "r²SCAN+rVV10 can give a metal moments that are too large, or that the real one lacks, and can choose the wrong order."], "caution": "The crystal's structure or ground state is in some doubt; see the notes after the results.", "values": {"filled_shells": {"Sn 5s": {"electrons_per_atom": 1.5, "centre_eV": -8.2, "lower_mark_eV": -12.4, "upper_mark_eV": -3.6}, "Sn 5p": {"electrons_per_atom": 2.3, "centre_eV": null, "lower_mark_eV": null, "upper_mark_eV": -1.3}, "V 3d": {"electrons_per_atom": 3.8, "centre_eV": -1.55, "lower_mark_eV": -3.8, "upper_mark_eV": -0.3}, "Te 5s": {"electrons_per_atom": 1.8, "centre_eV": -11.26, "lower_mark_eV": -12.5, "upper_mark_eV": -8.1}, "Te 5p": {"electrons_per_atom": 4.4, "centre_eV": -2.83, "lower_mark_eV": -5.0, "upper_mark_eV": -1.2}}, "states_at_the_fermi_level_per_eV_per_atom": 0.38, "mean_states_per_eV_per_atom_in_ranges_from_the_fermi_level": {"−1.5 to 0 eV": 0.72, "−0.3 to 0 eV": 0.49, "0 to 0.3 eV": 0.3, "0 to 1.5 eV": 0.47}, "shares_at_the_fermi_level_percent": {"V 3d": 76, "Te 5p": 17, "Sn 5p": 2, "Sn 5s": 2, "Te 5s": 1, "the rest": 2}, "states_at_the_fermi_level_per_eV_per_atom_of_its_element": {"Sn 5s": 0.082, "Sn 5p": 0.1, "V 3d": 0.95, "Te 5s": 0.009, "Te 5p": 0.11}}, "structure": {"cell": {"a": 11.292}, "sites": [["Sn", "4a", 0, 0, 0], ["V", "16e", 0.3917, 0.3917, 0.3917], ["Te", "16e", 0.1418, 0.1418, 0.1418], ["Te", "16e", 0.628, 0.628, 0.628]], "relaxed_in": "r²SCAN+rVV10", "starting_structure": "a calculated one from the Alexandria database"}, "ground_state": {"method": "r²SCAN+rVV10", "program": "our DFT code", "energy_above_hull_meV_per_atom": 49, "magnetic_order": "ferromagnetic"}, "notes_on_the_results": {"notes": ["Part of Sn 5p lies far down, among the s bands, which pull its lower mark down to −11.6 eV, and can pull its centre too, which comes out at −4.68 eV, so neither is given as a value.", "Within 1.5 eV of the Fermi level the density of states, per eV and atom and averaged over about 0.1 eV, is highest (1.21) at −0.95 eV. Within 1.5 eV of the Fermi level it is lowest (0.083) at −0.30 eV.", "The remaining notes are on the crystal's structure and ground state.", "A distortion to a lower symmetry strains the crystal by up to 1.0% and shifts atoms by up to 0.08 Å, which is averaged out in the structure that is given."]}, "run_times": {"this_property": ["Our DFT code, r²SCAN+rVV10 single point with density of states (13 atoms, 6×6×6 k-mesh, 10×10×10 k-mesh for the density of states, spin-polarised): 5.1 min on 16 vCPUs (Intel Xeon)."]}}